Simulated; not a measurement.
{"formula": "Cs3Rb2AgCl6", "space_group": "C2/m", "property": "effective masses", "method": {"name": "r²SCAN+rVV10 without spin–orbit coupling or phonons, as the bare bands' conductivity masses, averaged over each edge's carriers at 300 K", "program": "The DFT code and BoltzTraP2 26.3.1", "known_error": "We have no test on bands as narrow as its holes', whose masses depend strongly on the functional, and whose real carriers often hop as small polarons, while in our tests the electrons' masses of 12 semiconductors were 8% off HSE06's."}, "notes": ["A carrier's mass is the harmonic mean over directions.", "The distance to the next band is the least at one k-point, among the states within 0.1 eV of the edge.", "A density-of-states mass gives the effective density of states at 300 K, and can lie under the conductivity mass where a band isn't parabolic.", "Values are capped at 50 mₑ. A heavier mass is only rough, and the interpolation's noise can make it far too light.", "The remaining notes are on the crystal's structure and ground state.", "r²SCAN+rVV10 puts Cu's and Ag's filled d levels too high, so such a compound's gap is typically 1 to 2 eV too narrow, and can close."], "caution": "The crystal's structure or ground state is in some doubt; see the notes after the results.", "values": {"electron_mass_mₑ": 0.46, "electron_masses_by_direction_mₑ": {"at 14° from the normal to the bc plane": 0.45, "across that direction": 0.46}, "electron_density_of_states_mass_mₑ": 0.45, "effective_density_of_conduction_states_at_300_K_per_cm3": 7.6e+18, "conduction_bottom_at": "Γ", "distance_to_the_next_conduction_band_eV": 1.71, "hole_mass_mₑ": "over 50", "hole_masses_by_direction_mₑ": {"at 13° from [101]": "over 50", "along b": "over 50", "at 14° from [10−1]": "over 50"}, "hole_density_of_states_mass_mₑ": 21, "effective_density_of_valence_states_at_300_K_per_cm3": 2.3e+21, "valence_top_at": "Γ", "distance_to_the_next_valence_band_eV": 0.19}, "structure": {"cell": {"a": 7.991, "b": 13.648, "c": 8.069, "beta": 109.34}, "sites": [["Cs", "2a", 0, 0, 0], ["Cs", "4g", 0, 0.3234, 0], ["Rb", "4h", 0, 0.1636, 0.5], ["Ag", "2d", 0, 0.5, 0.5], ["Cl", "4i", 0.2678, 0, 0.7314], ["Cl", "8j", 0.2828, 0.1492, 0.291]], "relaxed_in": "r²SCAN+rVV10", "starting_structure": "a calculated one from the Alexandria database"}, "ground_state": {"method": "r²SCAN+rVV10", "program": "dft", "energy_above_hull_meV_per_atom": 73, "magnetic_order": "none"}, "notes_on_the_results": {"notes": ["Holes, whose edge lies at Γ: 170 mₑ at 13° from [101], 200 along b and 550 at 14° from [10−1], with a harmonic mean of 240. Their density-of-states mass, with all bands and valleys, is 20.6 mₑ. At the edge's own wavevector, the next band lies 0.29 eV lower. Among the states within 0.1 eV of the edge, that vertical distance falls to about 0.19 eV.", "The remaining notes are on the crystal's structure and ground state.", "The crystal's relaxation moved far from the starting structure."]}, "run_times": {"this_property": ["r²SCAN+rVV10 single point with band energies, 5 runs (12 atoms, 3×3×3 k-mesh): from 8 s (bands at 46 k-points) to 31 s (bands at 320 k-points) on 16 vCPUs (Intel Xeon), summing to 92 s.", "BoltzTraP2, band interpolation and Boltzmann transport (12 atoms, 3 bands, 264 irreducible k-points): 4 s on 4 vCPUs (AMD EPYC).", "Together these used 25 vCPU-minutes."]}}